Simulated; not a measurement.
{"title": "GaCl(g) → GaCl*, on AlN(11-20)", "sort": "adsorption of a growth species", "process": "epitaxy on AlN from the vapour, or its doping, pretreatment or contamination", "equation": "GaCl(g) → GaCl*", "surface": "AlN(11-20): the unreconstructed a-plane. It is clean. In the equation, * marks a group on the surface.", "molecules": ["gallium monochloride"], "series": [{"series": "adsorption of a growth species, as the crystal changes (reaction: GaCl(g) → GaCl*; face: (11-20); cover: none)", "what_changes": "the crystal", "here": "AlN"}, {"series": "adsorption of a growth species, as the face changes (reaction: GaCl(g) → GaCl*; crystal: AlN; cover: none)", "what_changes": "the face", "here": "(11-20)"}, {"series": "adsorption of a growth species, as the reaction changes (crystal: AlN; face: (11-20); cover: none)", "what_changes": "the reaction", "here": "GaCl(g) → GaCl*"}], "method": {"slab": "The slab has 5 atomic layers, and was built at the bulk's r²SCAN+rVV10 lattice constants. Its lowest layer is held, as is the underside's ending of H. The top's reconstruction and cover were chosen, and weren't tested against others. For this record DFT relaxed all but the 32 held atoms of the slab's 96 (Al₄₀N₄₀H₁₆), in a periodic cell of 10.75 by 9.95 Å at 90° (1.07 nm²) that is 22.5 Å high. Any DFT that went into making the slab beforehand, as for its lattice constants, was done in our DFT code, another plane-wave PAW code.", "dft": "Plane-wave PAW DFT in VASP 6.6.1, with a cutoff of 500 eV, a 2×2 mesh of k-points shifted from Γ by 0.5 and 0.5 of a step, Gaussian smearing of 0.02 eV and a dipole correction. Each gas is one molecule in a box, at the same cutoff. The PAW datasets are VASP's Al, Cl_h, Ga_d, H_GW and N_GW_new, whose projectors are applied in real space on slabs. Structures were converged on r²SCAN+rVV10's own forces, to 0.03 eV/Å unless a doubt says otherwise, by our optimiser, in which a learned potential only chooses the next point. Each energy is then a single point from a fresh start, with its total moment held at a whole number. Where a closed shell on a slab had orbitals that polarise easily, or a narrow gap, a start with opposed moments was tried too, and a triplet if that won, if the gap was narrow or, in r²SCAN+rVV10, if one atom had filled and empty levels close together. A molecule with a small gap was tried at other total moments. Other methods began from r²SCAN+rVV10's moments, and on a slab kept an open shell's total. The lowest state is given, and that search can miss a lower one. The values in HSE06-D3(BJ), rev-vdW-DF2 and RPBE are such single points on r²SCAN+rVV10's structures, and not those methods' own minima or saddles. RPBE has no dispersion term, so can put a state that dispersion binds, as it does a large adsorbed molecule, far too high. Short launches in RPBE start each run, seed its spins, and print the charges of r²SCAN+rVV10's orbitals, which they then hold still. Their energies and forces, of which VASP can warn, aren't used.", "search": "Where a state's sites or forms were searched, that was done with the potential PET-MAD (PET-MAD-S 1.6, learned from r²SCAN without spin), with D3(BJ) added. DFT relaxed the lowest few, and its lowest is given, passing over any that were seen to have split or swapped atoms. A lower form may exist."}, "known_errors": ["This sort of step hasn't been checked against measurements. Where 17 of our saddles' energies from the gas were set against experiments, mostly for small molecules on silicon and metals, r²SCAN+rVV10 was off by 0.38 eV on average (70% of their mean size), and too low in 16. On the same structures the error was 0.30 eV (55%) in rev-vdW-DF2, 0.28 eV (51%) in RPBE. These checks, and any counts of repeated searches, are from calculations in our DFT code, another code. On our DFT code's structures for 81 cases, VASP's barriers and energies differed from that code's by a mean 0.016 eV in r²SCAN+rVV10 (1.4% of their mean size), by 0.009 eV or less in HSE06-D3(BJ) and RPBE (under 1%), and by 0.031 eV in rev-vdW-DF2 (3%). In the 38 quickest of 64 cases that were repeated whole, r²SCAN+rVV10's values differed by a median 0.013 eV (1%). But three of those searches ended with another path or site, and had values up to fourfold, or 1.5 eV, apart.", "In our DFT code, a finer k-mesh moved barriers and reaction energies by under 0.01 eV on average (under 1%), and by 0.17 eV at most.", "Energies are electronic ones, extrapolated to no smearing, with no zero-point, thermal or entropy terms and no spin–orbit coupling. They hold for this slab and coverage, and the slab's size wasn't varied for this case."], "values": [{"quantity": "adsorption energy", "definition": "The energy with the molecule in the lowest place that was found, less that of the surface and the molecule apart, so it's negative where it binds. No path from the gas was calculated.", "eV": {"r²SCAN+rVV10": -2.34, "HSE06-D3(BJ)": -2.4, "rev-vdW-DF2": -2.01, "RPBE": -1.2}, "agreement": "The slab's 3 methods with dispersion agree on the sign, and span 0.39 eV, or 17% of r²SCAN+rVV10's value. RPBE, without dispersion, has the same sign as r²SCAN+rVV10."}], "notes": ["HSE06-D3(BJ)'s exact exchange is on VASP's coarser grid (PRECFOCK = Fast). "], "states": {"about": "All of these are r²SCAN+rVV10's, unless a key names another method. An atom's number is its place in the cell, and a bonded neighbour is any atom within about 1.3 times the sum of the covalent radii, which at a saddle can be a mere contact. A slab's gap and edges are those of the whole thin slab at its k-points, surface states and underside included, so they aren't the material's own. Those points omit Γ, so they can overstate even the slab's gap, and serve only to compare states. Where a molecule has no bound empty level, its LUMO is a state of its box. The dipole is the whole cell's, and is positive where its positive end is on top. Bader's charges are from VASP's smooth valence density, in basins that critic2 found, and in tests lay up to 0.23 e from those of our DFT code (about 6% of Si's, and 10% of H's). ", "each": [{"state": "the surface", "formula": "Al₄₀N₄₀H₁₆", "forms_relaxed_by_dft": 1, "gap_eV": {"r²SCAN+rVV10": 4.04, "HSE06-D3(BJ)": 4.76}, "band_edges_from_the_vacuum_eV": {"r²SCAN+rVV10": {"highest_filled": -6.07, "lowest_empty": -2.03}, "HSE06-D3(BJ)": {"highest_filled": -6.56, "lowest_empty": -1.8}}, "dipole_e_Å": 0.78}, {"state": "GaCl in the gas", "formula": "GaCl", "bonded_neighbours_Å": {"Ga1": "Cl2 2.21", "Cl2": "Ga1 2.21"}, "bader_charges_e": {"Ga1": 0.64, "Cl2": -0.64}, "homo_lumo_gap_eV": {"r²SCAN+rVV10": 4.63, "HSE06-D3(BJ)": 5.14}}, {"state": "GaCl on the surface", "formula": "Al₄₀GaN₄₀H₁₆Cl", "forms_relaxed_by_dft": 3, "bonded_neighbours_Å": {"Ga97": "N8 2.01, Cl98 2.42, Al10 2.65", "Cl98": "Al6 2.26, Ga97 2.42"}, "bader_charges_e": {"Ga97": 0.54, "Cl98": -0.74}, "gap_eV": {"r²SCAN+rVV10": 2.91, "HSE06-D3(BJ)": 3.6}, "band_edges_from_the_vacuum_eV": {"r²SCAN+rVV10": {"highest_filled": -5.8, "lowest_empty": -2.89}, "HSE06-D3(BJ)": {"highest_filled": -6.17, "lowest_empty": -2.57}}, "dipole_e_Å": 0.75, "positions_Å": "Al6 9.97 2.44 13.49; N8 9.81 4.33 13.52; Al10 6.15 5.08 13.45; Ga97 8.29 4.34 14.83; Cl98 9.03 2.13 15.52"}]}, "run_times": ["relaxations with the learned potential PET-MAD and D3(BJ) (98 atoms): 128 s on 8 vCPUs (Intel Xeon).", "r²SCAN+rVV10 relaxation in VASP, with the learned potential PET-MAD choosing the steps, 4 runs (96 to 98 atoms): 335 to 518 s each on 32 vCPUs (AMD EPYC, Intel Xeon).", "r²SCAN+rVV10 single point in VASP, after a rough start in RPBE, 4 runs (96 to 98 atoms): 264 to 372 s each on 32 vCPUs (AMD EPYC).", "rev-vdW-DF2 single point in VASP, after a rough start in RPBE, 2 runs (96 to 98 atoms): 369 to 411 s each on 16 vCPUs (AMD EPYC, Intel Xeon).", "RPBE single point in VASP, after a rough start in RPBE, 2 runs (96 to 98 atoms): 176 to 461 s each on 16 vCPUs (AMD EPYC).", "HSE06-D3(BJ) single point in VASP, after a rough start in RPBE, 2 runs (96 to 98 atoms): 969 to 1,977 s each on 32 vCPUs (AMD EPYC, Intel Xeon).", "r²SCAN+rVV10 relaxation of a molecule in VASP, with the learned potential PET-MAD choosing the steps (2 atoms): 158 s on 8 vCPUs (AMD EPYC).", "r²SCAN+rVV10 single point of a molecule in VASP, after a rough start in RPBE (2 atoms): 181 s on 8 vCPUs (AMD EPYC).", "rev-vdW-DF2 single point of a molecule in VASP, after a rough start in RPBE (2 atoms): 80 s on 8 vCPUs (AMD EPYC).", "RPBE single point of a molecule in VASP, after a rough start in RPBE (2 atoms): 27 s on 8 vCPUs (AMD EPYC).", "HSE06-D3(BJ) single point of a molecule in VASP, after a rough start in RPBE (2 atoms): 45 s on 8 vCPUs (AMD EPYC)."]}